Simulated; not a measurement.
{"formula": "NH4ZnBP2O8", "space_group": "P-1", "property": "Raman spectrum", "method": {"name": "harmonic modes at Γ, from force constants, Born charges and Raman tensors by perturbation theory in r²SCAN, with Placzek's formula for a powder's areas at 532 nm and 300 K, off resonance", "program": "The DFT code, with our own scripts for the modes, their symmetries and their areas", "known_error": "In our tests on 40 insulators, half of 110 measured Raman lines were met within 1.4%, and nine in ten within 7%; the line of largest area was the one that is measured strongest in 8 of 10 crystals (whose spectra we took from memory), and no efficiency was set against a measured one."}, "notes": ["Strongest means of largest area. Widths aren't calculated, and a narrow line may stand taller.", "Only a few kinds of bond are examined in naming a mode's motion, so it may also stretch others.", "The remaining notes are on the crystal's structure and ground state.", "The gap in r²SCAN is typically 20 to 30% too narrow, by our tests."], "caution": "Some of these results are doubtful; see the notes after them.", "structure": {"cell": {"a": 7.424, "b": 7.671, "c": 7.788, "alpha": 61.31, "beta": 77.01, "gamma": 64.89}, "sites": [["N", "2i", 0.2332, 0.3847, 0.2566], ["H", "2i", 0.1043, 0.5047, 0.2644], ["H", "2i", 0.2281, 0.3497, 0.1463], ["H", "2i", 0.2516, 0.248, 0.3861], ["H", "2i", 0.3506, 0.4342, 0.2301], ["Zn", "2i", 0.3076, 0.7479, 0.5458], ["B", "2i", 0.1962, 0.0826, 0.9992], ["P", "2i", 0.0382, 0.089, 0.7004], ["P", "2i", 0.4732, 0.2724, 0.8338], ["O", "2i", 0.0545, 0.084, 0.1661], ["O", "2i", 0.0818, 0.1748, 0.825], ["O", "2i", 0.1099, 0.7164, 0.4498], ["O", "2i", 0.2277, 0.9889, 0.6034], ["O", "2i", 0.2907, 0.2293, 0.9701], ["O", "2i", 0.3396, 0.8678, 0.0353], ["O", "2i", 0.4407, 0.5024, 0.7791], ["O", "2i", 0.4919, 0.2208, 0.6652]], "relaxed_in": "r²SCAN", "starting_structure": "a calculated one from the Materials Project"}, "values": {"lines_allowed_by_symmetry": 51, "strongest_line_cm-1": 3160, "strongest_line_percent_of_area": 11, "strongest_line_efficiency_1e-9_per_cm_per_sr": 23, "total_efficiency_1e-9_per_cm_per_sr": 200, "lines": [{"frequency_cm-1": 83, "symmetry": "Ag", "area_percent_of_strongest": 5, "kinetic_energy_and_motion": "O 69%"}, {"frequency_cm-1": 90, "symmetry": "Ag", "area_percent_of_strongest": 40, "kinetic_energy_and_motion": "O 51%, N 24%"}, {"frequency_cm-1": 105, "symmetry": "Ag", "area_percent_of_strongest": 7, "kinetic_energy_and_motion": "Zn 45%, O 42%"}, {"frequency_cm-1": 118, "symmetry": "Ag", "area_percent_of_strongest": 11, "kinetic_energy_and_motion": "O 57%, Zn 25%"}, {"frequency_cm-1": 125, "symmetry": "Ag", "area_percent_of_strongest": 13, "kinetic_energy_and_motion": "O 73%"}, {"frequency_cm-1": 132, "symmetry": "Ag", "area_percent_of_strongest": 14, "kinetic_energy_and_motion": "Zn 50%, O 37%"}, {"frequency_cm-1": 146, "symmetry": "Ag", "area_percent_of_strongest": 15, "kinetic_energy_and_motion": "N 31%, Zn 26%, O 23%"}, {"frequency_cm-1": 161, "symmetry": "Ag", "area_percent_of_strongest": 7, "kinetic_energy_and_motion": "O 56%, Zn 19%"}, {"frequency_cm-1": 179, "symmetry": "Ag", "area_percent_of_strongest": 12, "kinetic_energy_and_motion": "N 44%, O 23%; shifts NH₄ groups"}, {"frequency_cm-1": 187, "symmetry": "Ag", "area_percent_of_strongest": 4, "kinetic_energy_and_motion": "N 48%, O 15%; shifts NH₄ groups"}, {"frequency_cm-1": 197, "symmetry": "Ag", "area_percent_of_strongest": 5, "kinetic_energy_and_motion": "O 54%, N 22%"}, {"frequency_cm-1": 228, "symmetry": "Ag", "area_percent_of_strongest": 26, "kinetic_energy_and_motion": "O 47%, P 27%"}, {"frequency_cm-1": 268, "symmetry": "Ag", "area_percent_of_strongest": 49, "kinetic_energy_and_motion": "O 66%, P 17%"}, {"frequency_cm-1": 278, "symmetry": "Ag", "area_percent_of_strongest": 11, "kinetic_energy_and_motion": "O 72%, P 16%"}, {"frequency_cm-1": 283, "symmetry": "Ag", "area_percent_of_strongest": 11, "kinetic_energy_and_motion": "O 67%, P 18%"}, {"frequency_cm-1": 344, "symmetry": "Ag", "area_percent_of_strongest": 3, "kinetic_energy_and_motion": "H 81%; turns NH₄ groups"}, {"frequency_cm-1": 353, "symmetry": "Ag", "area_percent_of_strongest": 9, "kinetic_energy_and_motion": "O 70%"}, {"frequency_cm-1": 376, "symmetry": "Ag", "area_percent_of_strongest": 3, "kinetic_energy_and_motion": "O 68%"}, {"frequency_cm-1": 389, "symmetry": "Ag", "area_percent_of_strongest": 5, "kinetic_energy_and_motion": "H 91%; turns NH₄ groups"}, {"frequency_cm-1": 398, "symmetry": "Ag", "area_percent_of_strongest": 5, "kinetic_energy_and_motion": "H 56%, O 35%; turns NH₄ groups"}, {"frequency_cm-1": 404, "symmetry": "Ag", "area_percent_of_strongest": 3, "kinetic_energy_and_motion": "O 65%, H 29%"}, {"frequency_cm-1": 440, "symmetry": "Ag", "area_percent_of_strongest": 5, "kinetic_energy_and_motion": "O 68%, P 19%"}, {"frequency_cm-1": 466, "symmetry": "Ag", "area_percent_of_strongest": 6, "kinetic_energy_and_motion": "O 85%"}, {"frequency_cm-1": 484, "symmetry": "Ag", "area_percent_of_strongest": 17, "kinetic_energy_and_motion": "O 70%"}, {"frequency_cm-1": 507, "symmetry": "Ag", "area_percent_of_strongest": 2, "kinetic_energy_and_motion": "O 81%, P 16%"}, {"frequency_cm-1": 535, "symmetry": "Ag", "area_percent_of_strongest": 17, "kinetic_energy_and_motion": "O 76%"}, {"frequency_cm-1": 545, "symmetry": "Ag", "area_percent_of_strongest": 23, "kinetic_energy_and_motion": "O 74%, P 17%"}, {"frequency_cm-1": 576, "symmetry": "Ag", "area_percent_of_strongest": 10, "kinetic_energy_and_motion": "O 64%, P 34%"}, {"frequency_cm-1": 603, "symmetry": "Ag", "area_percent_of_strongest": 23, "kinetic_energy_and_motion": "O 78%, P 19%"}, {"frequency_cm-1": 624, "symmetry": "Ag", "area_percent_of_strongest": 6, "kinetic_energy_and_motion": "O 77%"}, {"frequency_cm-1": 694, "symmetry": "Ag", "area_percent_of_strongest": 45, "kinetic_energy_and_motion": "O 85%"}, {"frequency_cm-1": 845, "symmetry": "Ag", "area_percent_of_strongest": "<1", "kinetic_energy_and_motion": "B 48%, O 47%"}, {"frequency_cm-1": 929, "symmetry": "Ag", "area_percent_of_strongest": 4, "kinetic_energy_and_motion": "B 60%, O 39%; stretches B–O"}, {"frequency_cm-1": 950, "symmetry": "Ag", "area_percent_of_strongest": "<1", "kinetic_energy_and_motion": "O 59%, B 34%; stretches B–O"}, {"frequency_cm-1": 963, "symmetry": "Ag", "area_percent_of_strongest": 4, "kinetic_energy_and_motion": "O 35%, B 34%, P 31%; stretches P–O"}, {"frequency_cm-1": 1003, "symmetry": "Ag", "area_percent_of_strongest": 11, "kinetic_energy_and_motion": "O 50%, P 31%, B 18%; stretches P–O"}, {"frequency_cm-1": 1024, "symmetry": "Ag", "area_percent_of_strongest": 9, "kinetic_energy_and_motion": "O 67%, P 30%; stretches P–O"}, {"frequency_cm-1": 1058, "symmetry": "Ag", "area_percent_of_strongest": 97, "kinetic_energy_and_motion": "O 92%; stretches P–O"}, {"frequency_cm-1": 1107, "symmetry": "Ag", "area_percent_of_strongest": 3, "kinetic_energy_and_motion": "O 62%, B 22%, P 16%; stretches P–O and B–O"}, {"frequency_cm-1": 1112, "symmetry": "Ag", "area_percent_of_strongest": 7, "kinetic_energy_and_motion": "O 58%, P 32%; stretches P–O"}, {"frequency_cm-1": 1135, "symmetry": "Ag", "area_percent_of_strongest": 5, "kinetic_energy_and_motion": "O 57%, P 42%; stretches P–O"}, {"frequency_cm-1": 1177, "symmetry": "Ag", "area_percent_of_strongest": 3, "kinetic_energy_and_motion": "O 67%, P 33%; stretches P–O"}, {"frequency_cm-1": 1463, "symmetry": "Ag", "area_percent_of_strongest": 4, "kinetic_energy_and_motion": "H 87%; bends NH₄ groups"}, {"frequency_cm-1": 1475, "symmetry": "Ag", "area_percent_of_strongest": 2, "kinetic_energy_and_motion": "H 87%; bends NH₄ groups"}, {"frequency_cm-1": 1517, "symmetry": "Ag", "area_percent_of_strongest": 2, "kinetic_energy_and_motion": "H 87%; bends NH₄ groups"}, {"frequency_cm-1": 1739, "symmetry": "Ag", "area_percent_of_strongest": 6, "kinetic_energy_and_motion": "H 100%; bends NH₄ groups"}, {"frequency_cm-1": 1744, "symmetry": "Ag", "area_percent_of_strongest": 5, "kinetic_energy_and_motion": "H 100%; bends NH₄ groups"}, {"frequency_cm-1": 3160, "symmetry": "Ag", "area_percent_of_strongest": 100, "kinetic_energy_and_motion": "H 94%; stretches N–H"}, {"frequency_cm-1": 3276, "symmetry": "Ag", "area_percent_of_strongest": 86, "kinetic_energy_and_motion": "H 95%; stretches N–H"}, {"frequency_cm-1": 3309, "symmetry": "Ag", "area_percent_of_strongest": 74, "kinetic_energy_and_motion": "H 92%; stretches N–H antisymmetrically"}, {"frequency_cm-1": 3421, "symmetry": "Ag", "area_percent_of_strongest": 37, "kinetic_energy_and_motion": "H 92%; stretches N–H antisymmetrically"}], "optical_modes_by_where_symmetry_allows_them": {"Raman": "51Ag", "infrared": "48Au"}, "mean_electronic_permittivity": 2.43}, "ground_state": {"method": "r²SCAN", "program": "dft", "energy_above_hull_meV_per_atom": 0, "magnetic_order": "none"}, "notes_on_the_results": {"notes": ["The line at 1058 cm⁻¹ is 97% as strong as the strongest, so a small error could make them change places.", "In the vibration at 3160 cm⁻¹, with the largest move of an atom taken as 0.1 Å, the first-order changes of length include 0.00 to +0.11 Å for N–H (1.02 to 1.04 Å long).", "For the three strongest lines, the sites with at least 15% of the kinetic energy are: H4 (92%) in the Ag line at 3160 cm⁻¹; O2 (24%) and O7 (21%) in the Ag line at 1058 cm⁻¹; H3 (78%) in the Ag line at 3276 cm⁻¹. An element's sites are numbered in the structure's order.", "A separate calculation of its harmonic spectrum, by frozen waves, found no imaginary mode at its own wavevectors."]}, "run_times": {"this_property": ["r²SCAN DFPT Γ-point phonons, permittivity and Born charges with their ground state (34 atoms, 3×3×3 k-mesh, further k-points of its own for the field's response): 54 s on 16 vCPUs (AMD EPYC).", "r²SCAN DFPT Raman tensors and χ⁽²⁾ with their ground state (34 atoms, 12 k-points, 3×3×3 k-mesh for the density and further k-points of its own for the field's response): 2.9 min on 16 vCPUs (Intel Xeon).", "Together these used 60 vCPU-minutes."]}}